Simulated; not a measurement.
{"formula": "SmCrB4", "space_group": "Pbam", "property": "surface energy and work function", "of": {"face": "(2 1 1)", "termination": "2 B, with SmCrB2 at 0.23 Å beneath it as cut"}, "method": {"name": "r²SCAN on a slab", "program": "our DFT code", "known_error": "In our r²SCAN tests on four faces of Fe and Ni, work functions were 0.25 to 1.0 eV too low, and Fe's mean surface energy matched measurement; other magnets' are untested."}, "notes": ["The slab was started in the crystal's magnetic order, and no other was tried at the face.", "The surface stress is rough: in our test on one face of a metal, it went from 0.8 to 1.9 N/m with the mesh and the thickness.", "The moments are sizes, for each element's outermost atoms, however deep those lie. Each is within a sphere whose radius is about 0.4 of its atom's shortest bond, so a change in that bond at the face changes the value by that alone.", "The cut breaks 25.5 Sm–B (2.67 to 2.79 Å), 18.2 Cr–B (2.30 to 2.34 Å), 9.1 Sm–Cr (3.09 to 3.12 Å), 8.2 Sm–Sm (3.52 to 3.82 Å), 7.3 B–B (1.71 to 1.84 Å) and 0.9 Cr–Cr (2.44 Å) bonds per nm², for the two new faces together.", "The slab is bare and stoichiometric. A learned potential (PET-OMat) chose its cut and starting positions, from which r²SCAN relaxed it. A reconstruction may have been missed, and no other thickness was tried.", "The remaining notes are on the crystal's structure and ground state.", "Sm is calculated as trivalent, with its 4f electrons held in the core, so their moment and levels are left out. Its PAW file is pslibrary's, regenerated with an added f projector that was set by agreement with VASP.", "r²SCAN can give a metal moments that are too large, or that the real one lacks, and can choose the wrong order."], "structure": {"cell": {"a": 6.007, "b": 11.62, "c": 3.521}, "sites": [["Sm", "4g", 0.1228, 0.1515, 0], ["Cr", "4g", 0.1252, 0.4176, 0], ["B", "4h", 0.0254, 0.6894, 0.5], ["B", "4h", 0.112, 0.5457, 0.5], ["B", "4h", 0.14, 0.9675, 0.5], ["B", "4h", 0.2206, 0.8163, 0.5]], "relaxed_in": "r²SCAN", "starting_structure": "a calculated one from the Materials Project", "slab": {"atoms": 120, "thickness_A": 11.2, "surface_cell": {"a": 9.26, "b": 12.14, "gamma": 77.3}}}, "values": {"surface_energy_J_per_m2": 2.42, "work_function_eV": 3.84, "tensile_surface_stress_averaged_over_directions_N_per_m": 1.6, "outer_atoms_move_out_from_slab_middle_A": {"B": {"least": -0.25, "greatest": -0.13}}, "moment_within_spheres_of_topmost_atoms_μB": {"Cr": 2.41}, "their_moment_within_spheres_in_the_crystal_μB": {"Cr": 1.77}}, "ground_state": {"method": "r²SCAN", "program": "our DFT code", "energy_above_hull_meV_per_atom": 0, "magnetic_order_without_4f_moments": "antiferromagnetic"}, "run_times": {"this_property": ["The learned potential PET-OMat, first guess at the structure, which DFT may not use (24 atoms): 10 s on 4 vCPUs (AMD EPYC).", "The learned potential PET-OMat, screening and relaxations of candidate slabs, 4 runs: from 59 s (at most 96 atoms, 1 face) to 4.3 min (at most 96 atoms, 12 faces) on 16 vCPUs (AMD EPYC), summing to 9.7 min.", "Our DFT code, r²SCAN relaxation in a fixed cell, 3 runs (spin-polarised, cell with vacuum): from 1.7 min (24 atoms, 66 k-points, 8 steps) to 8.9 min (120 atoms, 12 k-points, 5 steps) on 16 vCPUs (AMD EPYC), summing to 12 min.", "Our DFT code, r²SCAN single point, 6 runs (spin-polarised): from 56 s (24 atoms, 144 k-points, cell with vacuum) to 12 min (120 atoms, 30 k-points, cell with vacuum) on 16 vCPUs (AMD EPYC), summing to 22 min.", "Together these used 12 vCPU-hours.", "These runs were for 3 cuts of its faces together."]}}